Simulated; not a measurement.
{"formula": "RbKPb2F6", "space_group": "Amm2", "property": "effective masses", "method": {"name": "r²SCAN without spin–orbit coupling or phonons, as the bare bands' conductivity masses, averaged over each edge's carriers at 300 K", "program": "The DFT code and BoltzTraP2 26.3.1", "known_error": "Without spin–orbit coupling, masses in compounds of Tl, Pb, Bi, Po or At can be far off, and in our tests on two lead chalcogenides were about four times the measured ones or more."}, "notes": ["A carrier's mass is the harmonic mean over directions.", "The distance to the next band is the least at one k-point, among the states within 0.1 eV of the edge.", "Spin–orbit coupling on its heavy atoms can change the masses markedly.", "Coordinates of k are in the reciprocal axes of the conventional cell.", "The remaining notes are on the crystal's structure and ground state.", "Without spin–orbit coupling, the gap in r²SCAN of a halide of Tl or Pb is typically about 10% too narrow.", "With spin–orbit coupling a gap in r²SCAN is usually too narrow, so it needn't be nearer the real one than the gap without."], "values": {"electron_mass_mₑ": 0.67, "electron_masses_by_direction_mₑ": {"along c": 0.54, "along b": 0.58, "along a": 1.2}, "electron_density_of_states_mass_mₑ": 0.7, "effective_density_of_conduction_states_at_300_K_per_cm3": 1.5e+19, "conduction_bottom_at": "zone-boundary point k = (0, 0, 1)", "distance_to_the_next_conduction_band_eV": 0.63, "hole_mass_mₑ": 0.96, "hole_masses_by_direction_mₑ": {"along a": 0.82, "along c": 1.0, "along b": 1.1}, "hole_density_of_states_mass_mₑ": 0.94, "effective_density_of_valence_states_at_300_K_per_cm3": 2.3e+19, "valence_top_at": "zone-boundary point k = (0.5, 0, 0)", "distance_to_the_next_valence_band_eV": 0.96}, "structure": {"cell": {"a": 4.691, "b": 9.014, "c": 9.774}, "sites": [["Rb", "2a", 0, 0, 0], ["K", "2a", 0, 0, 0.4143], ["Pb", "4e", 0.5, 0.2367, 0.7188], ["F", "2b", 0.5, 0, 0.1778], ["F", "2b", 0.5, 0, 0.84], ["F", "4d", 0, 0.2182, 0.237], ["F", "4e", 0.5, 0.1812, 0.4355]], "relaxed_in": "r²SCAN", "starting_structure": "a calculated one, made by putting other elements into a structure from the Materials Project or the Crystallography Open Database and relaxing it with the learned potential PET-OMat"}, "ground_state": {"method": "r²SCAN", "program": "dft", "energy_above_hull_meV_per_atom": 35, "magnetic_order": "none"}, "run_times": {"this_property": ["r²SCAN single point with band energies (10 atoms, 48 k-points, bands at 54 k-points): 13 s on 4 vCPUs (AMD EPYC).", "r²SCAN single point with band energies, 4 runs (10 atoms, 48 k-points): from 6 s (bands at 228 k-points) to 17 s (bands at 320 k-points) on 16 vCPUs (AMD EPYC), summing to 40 s.", "BoltzTraP2, band interpolation and Boltzmann transport (10 atoms, 3 bands, 462 irreducible k-points): 3 s on 4 vCPUs (AMD EPYC).", "Together these used 12 vCPU-minutes."]}}